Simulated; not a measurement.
{"material": "amorphous HfAl₂O₅", "defect": "Cr in place of Al", "method": "These results are calculated by density functional theory, in the hybrid HSE06 unless a key names another functional. The film is modelled by 6 periodic cells, with no surface, which were chosen from 8 for a low energy and a wide gap. First the learned potential PET-MAD-S 1.6 quenched them from the melt at about 70 K/ps, with springs to keep hot anions from pairing. r²SCAN then aged each by keeping whichever of over 100 local disturbances lowered it, and r²SCAN+rVV10 relaxed it to zero stress. Plain r²SCAN then relaxed its atoms once more. Each site is a random Al atom of a cell. The film only relaxes about the defect, and isn't melted or annealed with it, so an impurity that was there during growth may be bonded otherwise. Our plane-wave PAW DFT code relaxed each charge at fixed volume and spin, first in r²SCAN (500 eV) from distorted starts and from the neighbouring charges' structures, and then in HSE06 (450 eV) from the best of those, and at some sites also from the bond that two holes make in the cell with nothing added, at the k-point (¼, ¼, ¼), with Γ too for the band edges. Spin–orbit coupling and zero-point motion are left out. Charged cells have Kumagai and Oba's correction, and vertical levels that of Gake et al., both in our own code, with the film's dielectric constants from perturbation theory in r²SCAN, at Γ in one to three of its cells. A carrier that is trapped away from the defect gets a point charge of its own, even in a neutral cell. Where such a neutral has one pair and no spin, the defect's point charge is shifted by the dipole of the ions' moves. With a distant carrier the correction is rough, and can be off by more than the error stated below.", "known_error": "In our tests, mostly on vacancies, H and main-group guests in oxides and nitrides, a site's thermodynamic level in HSE06 moved by 0.05 eV in VASP at the same structures (root mean square), by 0.2 in a cell four times as large, and by 0.2 with 60% more starts, which moved a mean of six sites by 0.1. Most hardly moved, and a few by 1 eV or more. Those starts moved HSE06's vertical levels by 0.4 eV, and formation energies in both HSE06 and r²SCAN by 0.2, apart from two sites in Si₃N₄. Where we compared them, HSE06's gaps of such cells lay from about 1.5 eV under measured ones (SiO₂ and AlN) to about 1 over (Nb₂O₅), so whether a level near an edge is in a real film's gap isn't settled.", "check_against_measurements": "In HSE06, eleven vertical levels in amorphous oxides were 0.9 eV from measured absorption, photoemission and detrapping energies (root mean square), which misses our bar of 0.6, though an absorption also has the attraction that these leave out. The error in a change was 1.2 eV, against 2.1 for predicting none. HSE06's thermodynamic levels in two silicate glasses failed against redox potentials in melts: under 80% of pairs were in order, and changes were worse than predicting none. A melt compensates each charge and these cells don't, and the errors follow the defect's charge, by about 1 eV for each unit.", "definitions": "A level is the Fermi level at which two relaxed charges are equal in energy, whatever barrier lies between them. A vertical level keeps the atoms of its first charge, and has no attraction between electron and hole. Each method's edges are its own highest filled and lowest empty levels of the same cell with nothing added. They can be tail states, and they and the film's own traps can lie on the miscoordinated atoms that a fast quench leaves. U is the level at which a charge gains an electron less that at which it loses one. It is given only at sites where every carrier is on or beside the defect, and the spin on the Cr changes in both steps with no bond between anions made or broken, so its mean needn't be the difference of the mean levels. A carrier counts as spread if under about half of it lies in a sphere of 15 atoms' volume. So small a cell can't hold a shallow, hydrogen-like state. A state with no unpaired electron is spin-restricted. Some vertical levels' final states were also tried with two unpaired electrons, of parallel or opposed spins, and the lowest that is on or beside the defect counts. Each method has its own state of each charge, which is the lowest that it found before any correction, except that one with a spread carrier has to be 0.7 eV lower to count, and one with a carrier trapped elsewhere 0.5 eV. Charges that weren't tried can be lower, as the film itself can trap further carriers. A bond is any contact within 0.45 Å of the covalent radii's sum that no third atom bridges at over 80°. But two cations, or two anions, that have two N or O neighbours in common count as bonded only if they share a filled orbital near the gap. Formation energies have the Fermi level at the method's own valence edge, and exchange atoms with bcc Cr and fcc Al. They leave out what the glass itself gained, where undoing the defect shows a gain. If the Cr held all the change, its formal valence would be the charge plus 3. An atom's spin or share is that in its Voronoi cell. Where a state lists contacts between the film's cations, two that have an N or O neighbour in common appear only if they share a filled orbital near the gap. A real bond can be missing from that list.", "charges_tried": ["+3", "+2", "+1", "0", "−1"], "site": "1 of 6", "place_angstrom": [4.05, 1.26, 1.24], "bonds_of_the_Al_that_was_there_in_r2scan": "O at 1.74, O at 1.75, O at 1.79, O at 1.85 Å", "the_host_cells_atoms_by_number_of_bonds_in_r2scan": {"Al": {"4": 7, "5": 19, "6": 2}, "Hf": {"5": 1, "6": 4, "7": 8, "8": 1}, "O": {"2": 2, "3": 48, "4": 20}}, "structure_before_relaxing_made_from_the_r2scan_host": {"lattice_angstrom": [[10.701, 0.429, -0.087], [0.432, 10.55, 0.058], [-0.091, 0.06, 11.03]], "positions_angstrom": {"Al1": [8.18, 1.33, 3.96], "Al2": [1.84, 8.14, 5.42], "Al3": [6.03, 7.65, 1.26], "Al4": [7.5, 6.1, 3.25], "Al5": [1.04, 1.0, 4.58], "Al6": [5.02, 3.07, 10.17], "Al7": [5.67, 1.06, 7.17], "Al8": [3.54, 5.79, 11.49], "Al9": [9.41, 4.62, 0.32], "Al10": [4.93, 4.91, 3.36], "Al11": [7.87, 7.43, 9.69], "Al12": [9.04, 1.75, 6.68], "Al13": [6.92, 3.25, 7.72], "Al14": [5.75, 8.58, 8.24], "Al15": [3.57, 0.97, 8.9], "Al16": [7.53, 7.32, 6.59], "Al17": [1.52, 2.68, 6.97], "Al18": [4.56, 9.72, 5.93], "Al19": [3.55, 9.8, 3.42], "Al20": [8.38, 9.15, 2.15], "Al21": [6.75, 5.09, 10.49], "Al22": [5.56, 7.41, 4.66], "Al23": [1.27, 4.99, 5.55], "Al24": [7.17, 3.0, 2.05], "Al25": [10.53, 2.21, 2.16], "Al26": [9.54, 9.46, 4.95], "Al27": [5.02, 1.67, 4.08], "Hf28": [1.59, 10.29, 7.63], "Hf29": [3.28, 8.94, -0.15], "Hf30": [6.68, 10.73, 10.71], "Hf31": [8.6, 4.65, 5.59], "Hf32": [10.26, 10.85, 10.45], "Hf33": [10.01, 4.77, 8.39], "Hf34": [0.98, 8.99, 2.26], "Hf35": [10.34, 6.63, 2.71], "Hf36": [1.98, 3.88, 2.41], "Hf37": [4.54, 4.37, 6.23], "Hf38": [2.85, 7.07, 8.22], "Hf39": [10.35, 7.93, 7.48], "Hf40": [1.39, 2.87, 10.62], "Hf41": [0.49, 6.99, 10.68], "O42": [7.77, 4.12, 0.75], "O43": [2.21, -0.12, 9.38], "O44": [5.91, 6.91, 2.87], "O45": [2.28, 8.47, 3.8], "O46": [3.92, 5.57, 7.66], "O47": [8.78, 2.19, 2.43], "O48": [4.36, 7.45, 0.81], "O49": [1.09, 3.23, 8.57], "O50": [11.25, 6.41, 8.71], "O51": [6.91, 9.18, 9.52], "O52": [6.84, 9.27, 1.28], "O53": [7.34, 1.5, 7.35], "O54": [7.25, 6.62, 4.98], "O55": [9.96, 6.26, 0.68], "O56": [0.4, 1.39, 6.24], "O57": [4.9, 4.82, 10.82], "O58": [1.22, 8.4, 8.51], "O59": [2.63, 2.28, 1.32], "O60": [0.47, 9.01, 6.15], "O61": [5.11, 2.75, 7.21], "O62": [5.61, 2.14, 0.77], "O63": [2.95, 10.68, 4.95], "O64": [8.56, 2.8, 5.08], "O65": [6.7, 4.52, 6.45], "O66": [4.15, 0.7, 2.89], "O67": [4.6, 5.9, 4.83], "O68": [1.1, 2.42, 3.57], "O69": [1.18, 7.02, 1.69], "O70": [2.02, 4.62, 0.33], "O71": [8.42, 10.05, 3.61], "O72": [3.07, 8.68, 6.64], "O73": [6.48, 3.74, 9.33], "O74": [4.26, 8.16, 9.1], "O75": [5.04, 10.22, 7.71], "O76": [9.79, 9.53, 1.17], "O77": [8.03, 0.95, 10.65], "O78": [5.19, 0.65, 5.5], "O79": [3.66, 5.06, 2.17], "O80": [6.91, 6.78, 0.01], "O81": [4.58, 10.53, 11.15], "O82": [8.78, 3.42, 7.53], "O83": [1.17, 5.21, 3.82], "O84": [10.11, 3.74, 10.13], "O85": [3.32, 2.5, 9.88], "O86": [9.06, 6.25, 7.04], "O87": [5.36, 1.34, 9.22], "O88": [10.69, 4.52, 6.23], "O89": [0.11, 0.19, 3.27], "O90": [10.96, 1.52, 0.46], "O91": [6.58, 1.87, 3.36], "O92": [1.4, 6.61, 6.29], "O93": [8.47, 5.59, 9.7], "O94": [8.94, 0.54, 5.42], "O95": [8.76, 8.59, 6.32], "O96": [2.52, 6.86, 10.29], "O97": [2.85, 9.69, 1.76], "O98": [2.57, 1.3, 7.43], "O99": [10.47, 8.35, 3.78], "O100": [6.9, 7.16, 8.23], "O101": [4.43, 3.36, 4.22], "O102": [6.62, 4.52, 2.99], "O103": [9.51, 8.24, 9.44], "O104": [2.5, 3.84, 6.05], "O105": [8.4, 7.4, 2.43], "O106": [5.84, 8.25, 6.37], "O107": [10.1, 0.73, 8.36], "O108": [1.08, 8.97, 11.05], "O109": [10.76, 3.94, 1.51], "O110": [9.09, 5.32, 3.73], "O111": [4.79, 8.92, 4.29], "Cr112": [4.05, 1.26, 1.24]}}, "gap_in_hse06_ev": 5.98, "gap_in_r2scan_ev": 4.72, "levels": [{"charges": "+3/+2", "above_valence_edge_in_hse06_ev": 0.29, "below_conduction_edge_in_hse06_ev": 5.69, "above_valence_edge_in_r2scan_ev": -0.08}, {"charges": "+2/+1", "above_valence_edge_in_hse06_ev": 0.93, "below_conduction_edge_in_hse06_ev": 5.05, "above_valence_edge_in_r2scan_ev": 0.58}, {"charges": "+1/0", "above_valence_edge_in_hse06_ev": 2.07, "below_conduction_edge_in_hse06_ev": 3.91, "above_valence_edge_in_r2scan_ev": 1.54}, {"charges": "0/−1", "above_valence_edge_in_hse06_ev": 3.66, "below_conduction_edge_in_hse06_ev": 2.32, "above_valence_edge_in_r2scan_ev": 3.03}], "vertical_levels": [{"from_charge": "+3", "to_charge": "+2", "above_valence_edge_in_hse06_ev": 1.8, "below_conduction_edge_in_hse06_ev": 4.18}, {"from_charge": "+2", "to_charge": "+1", "above_valence_edge_in_hse06_ev": 2.17, "below_conduction_edge_in_hse06_ev": 3.81}, {"from_charge": "+1", "to_charge": "+2", "above_valence_edge_in_hse06_ev": -0.26, "below_conduction_edge_in_hse06_ev": 6.24, "notes_on_hse06": ["Here it lies within the valence band."]}, {"from_charge": "+1", "to_charge": "0", "above_valence_edge_in_hse06_ev": 3.75, "below_conduction_edge_in_hse06_ev": 2.23}, {"from_charge": "0", "to_charge": "+1", "above_valence_edge_in_hse06_ev": 0.68, "below_conduction_edge_in_hse06_ev": 5.3}, {"from_charge": "0", "to_charge": "−1", "above_valence_edge_in_hse06_ev": 5.55, "below_conduction_edge_in_hse06_ev": 0.43}, {"from_charge": "−1", "to_charge": "0", "above_valence_edge_in_hse06_ev": 1.91, "below_conduction_edge_in_hse06_ev": 4.07}], "u_by_charge_in_hse06_ev": {"+2": 0.64, "+1": 1.14, "0": 1.59}, "states_in_hse06": [{"charge": "+3", "unpaired_electrons": 0, "lowest_of_the_charges_tried_at_fermi_levels": "below 0.29 eV", "formation_energy_in_r2scan_ev": 0.95, "correction_included_in_hse06_ev": 1.26, "bonds_of_the_added_Cr": "O at 1.57, O at 1.64, O at 1.66, O at 1.69 Å", "other_minima": [{"uncorrected_energy_over_this_in_hse06_ev": -0.49, "unpaired_electrons": 2, "carriers": "some trapped elsewhere in the film"}, {"uncorrected_energy_over_this_in_hse06_ev": -0.41, "unpaired_electrons": 2, "carriers": "some trapped elsewhere in the film"}], "unpaired_electrons_tried_in_either_method": [0, 2], "starts": {"HSE06": 4, "r²SCAN": 13}, "largest_force_ev_per_angstrom": 0.042, "relaxed_positions_of_atoms_that_moved_over_0.15_angstrom": {"Al4": [7.51, 6.26, 3.3], "Al5": [1.18, 1.02, 4.54], "Al6": [4.86, 3.26, 9.51], "Al12": [9.01, 1.51, 7.04], "Al21": [6.75, 4.99, 10.61], "Al24": [7.63, 3.3, 2.56], "Al25": [10.67, 2.15, 2.11], "Al27": [5.17, 1.81, 4.08], "Hf29": [3.22, 8.81, -0.2], "O42": [7.83, 4.13, 0.92], "O47": [8.97, 2.1, 2.42], "O53": [7.26, 1.5, 7.48], "O56": [0.53, 1.35, 6.17], "O57": [4.86, 4.76, 10.63], "O59": [2.7, 2.13, 1.26], "O61": [5.02, 2.89, 7.55], "O62": [5.28, 2.02, 0.94], "O63": [3.09, 10.69, 4.87], "O64": [8.3, 3.03, 4.57], "O68": [1.31, 2.39, 3.46], "O78": [5.19, 0.85, 5.53], "O82": [8.82, 3.33, 7.37], "O85": [3.22, 2.54, 9.76], "O87": [5.26, 1.33, 9.34], "O91": [6.63, 1.89, 3.16], "O94": [8.91, 0.72, 5.49], "O102": [6.66, 4.69, 3.12], "O109": [10.86, 3.86, 1.42], "O111": [4.91, 9.03, 4.29]}}, {"charge": "+2", "unpaired_electrons": 1, "carriers": "on or beside the defect", "lowest_of_the_charges_tried_at_fermi_levels": "above 0.29 eV and below 0.93 eV", "formation_energy_in_r2scan_ev": 0.87, "correction_included_in_hse06_ev": 0.65, "bonds_of_the_added_Cr": "O at 1.67, O at 1.71, O at 1.72, O at 1.72, O at 2.41 Å", "atoms_with_most_spin": [{"atom": "Cr112", "spin": 1.0}], "other_minima": [{"uncorrected_energy_over_this_in_hse06_ev": 0.0, "unpaired_electrons": 3, "carriers": "some trapped elsewhere in the film"}], "unpaired_electrons_tried_in_either_method": [1, 3], "starts": {"HSE06": 2, "r²SCAN": 15}, "largest_force_ev_per_angstrom": 0.035, "relaxed_positions_of_atoms_that_moved_over_0.15_angstrom": {"Al24": [7.48, 3.21, 2.32], "O47": [8.95, 2.25, 2.55], "O62": [5.28, 2.03, 0.76], "O81": [4.62, 10.4, 11.23], "O102": [6.72, 4.57, 3.17], "Cr112": [3.92, 1.09, 1.21]}}, {"charge": "+1", "unpaired_electrons": 2, "carriers": "on or beside the defect", "lowest_of_the_charges_tried_at_fermi_levels": "above 0.93 eV and below 2.07 eV", "formation_energy_in_r2scan_ev": 1.45, "correction_included_in_hse06_ev": 0.21, "bonds_of_the_added_Cr": "O at 1.74, O at 1.76, O at 1.79, O at 1.85, O at 2.29 Å", "atoms_with_most_spin": [{"atom": "Cr112", "spin": 1.88}], "unpaired_electrons_tried_in_either_method": [0, 2], "starts": {"HSE06": 1, "r²SCAN": 10}, "largest_force_ev_per_angstrom": 0.015, "relaxed_positions_of_atoms_that_moved_over_0.15_angstrom": {"Al24": [7.43, 3.17, 2.28], "O47": [8.93, 2.25, 2.55], "O62": [5.4, 1.94, 0.69], "O81": [4.6, 10.36, 11.09], "O102": [6.71, 4.57, 3.12], "Cr112": [3.87, 1.03, 1.2]}}, {"charge": "0", "unpaired_electrons": 3, "carriers": "on or beside the defect", "lowest_of_the_charges_tried_at_fermi_levels": "above 2.07 eV and below 3.66 eV", "formation_energy_in_r2scan_ev": 2.99, "bonds_of_the_added_Cr": "O at 1.85, O at 1.90, O at 1.96, O at 1.99, O at 2.16, O at 2.48 Å", "atoms_with_most_spin": [{"atom": "Cr112", "spin": 2.79}], "unpaired_electrons_tried_in_either_method": [1, 3], "starts": {"HSE06": 1, "r²SCAN": 12}, "largest_force_ev_per_angstrom": 0.022, "relaxed_positions_of_atoms_that_moved_over_0.15_angstrom": {"Al15": [3.6, 0.75, 9.05], "Al17": [1.66, 2.62, 7.07], "Al24": [7.3, 3.08, 2.17], "Hf29": [3.26, 8.8, -0.21], "O59": [2.45, 2.29, 1.49], "O62": [5.6, 1.96, 0.65], "O68": [1.03, 2.52, 3.65], "O81": [4.63, 10.32, 10.83], "O85": [3.31, 2.23, 10.17], "O98": [2.66, 1.26, 7.56], "Cr112": [3.84, 1.17, 1.01]}}, {"charge": "−1", "unpaired_electrons": 4, "carriers": "on or beside the defect", "lowest_of_the_charges_tried_at_fermi_levels": "above 3.66 eV", "formation_energy_in_r2scan_ev": 6.02, "correction_included_in_hse06_ev": 0.03, "bonds_of_the_added_Cr": "O at 1.93, O at 1.94, O at 2.12, O at 2.15, O at 2.36 Å", "atoms_with_most_spin": [{"atom": "Cr112", "spin": 3.65}], "unpaired_electrons_tried_in_either_method": [0, 2, 4], "starts": {"HSE06": 1, "r²SCAN": 12}, "largest_force_ev_per_angstrom": 0.019, "relaxed_positions_of_atoms_that_moved_over_0.15_angstrom": {"Al15": [3.61, 0.78, 9.16], "Al17": [1.71, 2.62, 7.07], "O43": [2.04, -0.13, 9.44], "O56": [0.54, 1.43, 6.31], "O59": [2.13, 2.14, 1.49], "O62": [5.92, 2.11, 0.7], "O68": [0.96, 2.54, 3.71], "O77": [8.06, 0.82, 10.47], "O81": [4.6, 10.33, 10.76], "O85": [3.39, 2.35, 10.24], "O89": [0.24, 0.23, 3.19], "O90": [10.82, 1.52, 0.35], "O94": [9.1, 0.61, 5.37], "O98": [2.72, 1.27, 7.61], "Cr112": [3.93, 1.53, 1.16]}}]}